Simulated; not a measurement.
{"formula": "Na2BaTiO4", "space_group": "I-42m", "property": "Bader charges", "method": {"name": "r²SCAN, with Bader's analysis of the density", "program": "our DFT code", "known_error": "In our tests on over 100 crystals, our DFT code's and VASP's mean charges of an element differed by 0.01 e in the median, and by about 0.3 e at most, in perchlorates, where our DFT code's match a calculation with all the electrons."}, "notes": ["A Bader charge is not an oxidation state: in a salt it's usually smaller, and in an alloy it also counts how the atoms share the space.", "Our own script averages the atoms' charges, and gives any maximum of the density on a bond between two like atoms of a non-metal or metalloid to those atoms.", "The remaining notes are on the crystal's structure and ground state.", "In a wide-gap oxide of Ti, V, Nb, Ta, Mo or W, the gap in r²SCAN is typically 0 to 15% below the measured edge of absorption, by our tests."], "structure": {"cell": {"a": 5.813, "c": 7.174}, "sites": [["Na", "4d", 0, 0.5, 0.25], ["Ba", "2a", 0, 0, 0], ["Ti", "2b", 0, 0, 0.5], ["O", "8i", 0.1833, 0.1833, 0.3559]], "relaxed_in": "r²SCAN", "starting_structure": "a calculated one from the Alexandria database"}, "values": {"mean_charges_e": {"Na": 0.86, "Ba": 1.57, "Ti": 2.18, "O": -1.37}, "mean_basin_volumes_Å3": {"Na": 8.5, "Ba": 25.1, "Ti": 8.3, "O": 17.7}}, "ground_state": {"method": "r²SCAN", "program": "our DFT code", "energy_above_hull_meV_per_atom": 7, "magnetic_order": "none"}, "run_times": {"this_property": ["Our DFT code, r²SCAN single point with Bader charges (8 atoms, 7×7×7 k-mesh): 6 s on 4 vCPUs (AMD EPYC)."]}}